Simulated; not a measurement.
{"formula": "V2AlC", "space_group": "P6_3/mmc", "property": "the elastic constants, and the bulk, shear and Young's moduli", "method": {"name": "small strains, starting from the crystal as relaxed in RPBE", "program": "our DFT code", "run_in": "RPBE", "as_run": ["Our DFT code strained the relaxed crystal, in RPBE."], "in_general": "The cell is strained slightly along each independent direction, its atoms are relaxed, and the elastic constants are read from the stresses, in the ground state's own method and magnetic order. The moduli are Hill's means for a dense polycrystal at 0 K. They say how a perfect crystal gives at first, and nothing of when it yields or breaks. Our DFT code, VASP or ABINIT gives the forces and stresses, and our own scripts fit the constants to them. Outside our DFT code they also relax the atoms, and they correct VASP's stress for its cutoff."}, "notes": ["Our DFT code strained the relaxed crystal, in RPBE."], "values": {"bulk_modulus_in_GPa": 164, "shear_modulus_in_GPa": 128, "Young's_modulus_in_GPa": 305}, "structure": {"cell": {"a": 2.924, "c": 13.225}, "sites": [["V", "4f", "1/3", "2/3", 0.5849], ["Al", "2c", "1/3", "2/3", 0.25], ["C", "2a", 0, 0, 0]], "relaxed_in": "RPBE", "starting_structure": "a calculated one from the Materials Project"}, "notes_on_the_results": {"notes": ["Elastic constants in GPa (atoms relaxed under strains of about 2%, x along a and y in the plane of a and b): C₁₁ = 324, C₁₂ = 68.2, C₁₃ = 95.4, C₃₃ = 309, C₄₄ = 142.", "A polycrystal, by Hill's mean: bulk modulus 164 GPa, shear modulus 128 GPa, Young's modulus 305 GPa, Poisson's ratio 0.19."]}, "run_times": {"this_calculation": ["Our DFT code, RPBE relaxation in a fixed cell for the elastic constants, 4 runs (8 atoms, 2,645 k-points): from 5 s (3 steps) to 49 s (5 steps) on 16 vCPUs, summing to 1.8 min."]}}